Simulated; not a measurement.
{"formula": "KGe3AsP2", "space_group": "Pmc2_1", "property": "effective masses", "method": {"name": "r²SCAN+rVV10 without spin–orbit coupling or phonons, as the bare bands' conductivity masses, averaged over each edge's carriers at 300 K", "program": "The DFT code and BoltzTraP2 26.3.1", "known_error": "In our tests against HSE06 with spin–orbit coupling, r²SCAN's mean masses were 8% off for the electrons of 12 semiconductors and 13% off for the holes of nine, which were mostly too light."}, "notes": ["A carrier's mass is the harmonic mean over directions.", "The distance to the next band is the least at one k-point, among the states within 0.1 eV of the edge.", "Coordinates of k are in the reciprocal axes of the conventional cell.", "The remaining notes are on the crystal's structure and ground state.", "The gap in r²SCAN+rVV10 is typically 20 to 30% too narrow, by our tests."], "values": {"electron_mass_mₑ": 0.49, "electron_masses_by_direction_mₑ": {"along c": 0.38, "along a": 0.49, "along b": 0.72}, "electron_density_of_states_mass_mₑ": 0.5, "effective_density_of_conduction_states_at_300_K_per_cm3": 8.7e+18, "conduction_bottom_at": "zone-boundary point k = (0.5, 0, 0)", "distance_to_the_next_conduction_band_eV": 0.67, "hole_mass_mₑ": 0.79, "hole_masses_by_direction_mₑ": {"along c": 0.44, "along a": 1.0, "along b": 1.8}, "hole_density_of_states_mass_mₑ": 1.4, "effective_density_of_valence_states_at_300_K_per_cm3": 4.2e+19, "valence_top_at": "near k = (0, 0, 0.44)", "distance_to_the_next_valence_band_eV": 0.0}, "structure": {"cell": {"a": 3.693, "b": 9.138, "c": 10.583}, "sites": [["K", "2a", 0, 0.1024, 0], ["Ge", "2a", 0, 0.2479, 0.291], ["Ge", "2a", 0, 0.486, 0.8596], ["Ge", "2b", 0.5, 0.3348, 0.5909], ["As", "2b", 0.5, 0.4192, 1.0024], ["P", "2a", 0, 0.2838, 0.721], ["P", "2b", 0.5, 0.1738, 0.4223]], "relaxed_in": "r²SCAN+rVV10", "starting_structure": "a calculated one, made by putting other elements into a structure from the Materials Project or the Crystallography Open Database and relaxing it with the learned potential PET-OMat"}, "ground_state": {"method": "r²SCAN+rVV10", "program": "dft", "energy_above_hull_meV_per_atom": 14, "magnetic_order": "none"}, "run_times": {"this_property": ["r²SCAN+rVV10 single point with band energies, 6 runs (14 atoms, 36 k-points): from 10 s (bands at 36 k-points) to 26 s (bands at 320 k-points) on 16 vCPUs (AMD EPYC), summing to 2.0 min.", "r²SCAN+rVV10 single point with band energies (14 atoms, 36 k-points, bands at 1 k-point): 8 s on 4 vCPUs (AMD EPYC).", "BoltzTraP2, band interpolation and Boltzmann transport (14 atoms, 4 bands, 685 irreducible k-points): 12 s on 4 vCPUs (AMD EPYC).", "Together these used 34 vCPU-minutes."]}}